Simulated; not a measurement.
{"layers_of": "Br", "formula": "Br", "series": "Only the coverage changes.", "face": "HfSi(210)", "about": "Part of a network of reactions for the thermal atomic layer deposition of HfSi on itself. The slab was cut from the crystal at rev-vdW-DF2's lattice (a = 6.878, b = 3.778, c = 5.234 Å), and is 6.0 Å thick, with its lowest 42% of atoms held and Si outermost. In rev-vdW-DF2 it had the lowest surface energy of 39 endings of 9 low-index faces that aren't polar, each in its smallest cell, at chemical potentials midway between those of the film's equilibria with its two neighbouring solids. In rev-vdW-DF2's tests of this slab with Cl, CO and an adatom, a finer k-mesh than the energies' moved an energy of adsorption by up to 0.004 eV (0.2%), a wider cell (where the site was the same) by 0.009 eV (0.5%), and more held layers by 0.07 eV (4.1%), where the percentages are of those energies' mean size.", "method": "Plane-wave PAW DFT in our DFT code. rev-vdW-DF2 made the structures and vibrations, from starts that learned potentials proposed, and r²SCAN+rVV10, optB88-vdW and RPBE are single points on those structures. optB88-vdW is close kin to rev-vdW-DF2, so their agreement shows little. RPBE has no dispersion, so it binds large fragments too weakly, to the slab and to each other. A star marks what is adsorbed. Energies are electronic, with no zero-point energy unless they say so. PET-MAD ran with D3 dispersion. The slab is Hf24Si24, with its lowest 20 atoms held, in a cell of 1.07 nm² by 22.5 Å, with a dipole correction. Its k-mesh is 2×2 shifted for structures and 3×3 for energies, which are extrapolated from a Gaussian smearing of 0.2 eV. Each energy had a search for lower electronic states. rev-vdW-DF2's also tested for a magnet, and the other methods have spin only where it found one. Each layer is the lowest that was found with every copy whole and touching the slab, and with no atom of the slab over about 1.8 Å from its site. It has to repeat with the cell, so an order that doesn't fit is missed. Copies may not come within bonding distance, of about 1.25 single bonds, except by metal, Si or B atoms, or as bare P. Nothing here tests a layer against breaking up, or against a compound of the film.", "known_errors": ["Against 9 binding energies of H, O and small molecules on Ru, Rh and Ir, derived from measurements, the mean absolute error was 0.33 eV (29% of the mean size) in rev-vdW-DF2, 0.49 (43%) in r²SCAN+rVV10, 0.33 (29%) in optB88-vdW and 0.29 (25%) in RPBE. In rev-vdW-DF2, all of them were too strong. RPBE's error is mostly that of NH₃ and two alkanes, which it binds too weakly or not at all. In rev-vdW-DF2, 7 differences between them of over 0.2 eV (0.61 on average) were 25% off, and 100% had the right sign. So rev-vdW-DF2 missed our pass mark (0.2 eV and 25%, with differences under 50% off and 85% right in sign). Trends between faces are barely tested. No measured case had a halogen, a precursor or a large ligand, or was on Mo or a compound.", "Against the 7 densest layers seen in vacuum on Ru and Rh, the mean absolute error was 0.10 of a layer (17% of the mean size) in rev-vdW-DF2, 0.14 (23%) in r²SCAN+rVV10, 0.10 (17%) in optB88-vdW and 0.08 (14%) in RPBE. Ours end where one more molecule binds by under 30 kT, partly at assumed temperatures, and Cl's and Br's were 56% and 31% too dense in rev-vdW-DF2, though slow sticking may limit the measured ones. Against 2 measured falls of binding with coverage on Ru, the mean absolute error was 0.18 eV (41% of the mean size) in rev-vdW-DF2, 0.15 (34%) in r²SCAN+rVV10, 0.18 (40%) in optB88-vdW and 0.07 (16%) in RPBE. So rev-vdW-DF2 met our pass mark (20% in the layers, and 0.2 eV and 50% in the falls). No measured case was of a large ligand, or on Mo or a compound.", "For 42 random fragments and faces, a search twice as long from another seed differed by 0.010 eV a copy on average over 216 counts (4% of their mean change with coverage), and 0.24 at worst, where no atom of the slab had moved by over 0.8 Å. Where one had, it was 0.037 eV a copy on average over 69 counts (11% of their mean change with coverage), and 0.23 at worst.", "In 54 random cases with no spin in the narrower cells, VASP's r²SCAN+rVV10 gave the changes in a copy's mean energy with coverage within 0.011 eV of this program's on average (2.4% of their mean size), and 0.05 eV at worst."], "search": "At each count the learned potential PET-MAD began 64 to 80 relaxations, of ordered and random arrangements and of changes to the lowest. Another learned potential also ranked the lowest, with short anneals. DFT relaxed up to 4 of each count, and a lower one may exist.", "reaction": "½ Br2(g) → Br*", "how_to_read": "A further copy's energy is the mean for those added since the row before. Structures have z from the clean slab's highest atom. Only the last listed copy vibrates, with everything else still, and it needn't be a typical one.", "clean_face_in_rev-vdW-DF2": {"sides_Å": [[11.48, 0.0], [-4.77, 9.32]], "repeats_of_its_smallest_cell": 2, "work_function_eV": 4.4, "highest_atoms_Å": "Si 4.94 3.32 -0.71; Si 2.56 7.98 -0.71; Si -0.15 2.08 -0.71; Si -2.54 6.73 -0.71; Hf 2.24 3.33 -0.88; Hf -0.15 7.99 -0.88; Hf 7.37 4.53 -0.87; Hf 4.98 9.19 -0.87; Hf 4.35 5.90 -0.44; Hf 6.74 1.24 -0.44; Hf -0.80 4.75 -0.43; Hf 1.59 0.09 -0.43; Si 1.60 5.85 -0.01; Si 3.99 1.19 -0.01; Si 6.65 7.20 0.00; Si 9.04 2.55 0.00"}, "layers": [{"copies": 1, "per_nm²": 0.9, "each_further_copy_eV": {"rev-vdW-DF2": -2.27, "r²SCAN+rVV10": -2.43, "optB88-vdW": -2.34, "RPBE": -1.97, "range": "0.46 eV, 20% of their mean size (0.16 eV without RPBE)", "signs": "agree"}, "in_rev-vdW-DF2": {"copies_by_their_bonds": {"Br to 1 Hf": 1}, "bonds_to_the_slab_Å": {"Br–Hf": "2.53"}, "mean_bader_charge_e": -0.58, "work_function_eV": 4.91, "largest_move_of_a_slab_atom_Å": 0.29, "the_last_copy's_wavenumbers_cm-1": "33 47 183", "structure_Å": "Br 1.38 0.30 2.37"}}, {"copies": 2, "per_nm²": 1.9, "each_further_copy_eV": {"rev-vdW-DF2": -2.25, "r²SCAN+rVV10": -2.4, "optB88-vdW": -2.32, "RPBE": -1.92, "range": "0.48 eV, 22% of their mean size (0.15 eV without RPBE)", "signs": "agree"}, "mean_of_all_copies_eV": {"rev-vdW-DF2": -2.26, "r²SCAN+rVV10": -2.41, "optB88-vdW": -2.33, "RPBE": -1.95}, "in_rev-vdW-DF2": {"copies_by_their_bonds": {"Br to 1 Hf": 2}, "bonds_to_the_slab_Å": {"Br–Hf": "2.52"}, "to_the_nearest_other_copy_Å": "5.23", "mean_bader_charge_e": -0.55, "work_function_eV": 5.25, "largest_move_of_a_slab_atom_Å": 0.29, "the_last_copy's_wavenumbers_cm-1": "31 46 188", "structure_Å": "Br 1.42 0.25 2.36; Br -0.97 4.91 2.36"}}, {"copies": 3, "per_nm²": 2.8, "each_further_copy_eV": {"rev-vdW-DF2": -2.16, "r²SCAN+rVV10": -2.29, "optB88-vdW": -2.23, "RPBE": -1.84, "range": "0.45 eV, 21% of their mean size (0.13 eV without RPBE)", "signs": "agree"}, "mean_of_all_copies_eV": {"rev-vdW-DF2": -2.23, "r²SCAN+rVV10": -2.37, "optB88-vdW": -2.3, "RPBE": -1.91}, "in_rev-vdW-DF2": {"copies_by_their_bonds": {"Br to 1 Hf": 3}, "bonds_to_the_slab_Å": {"Br–Hf": "2.51 to 2.52"}, "to_the_nearest_other_copy_Å": "5.12 to 5.40", "mean_bader_charge_e": -0.54, "work_function_eV": 5.56, "largest_move_of_a_slab_atom_Å": 0.29, "the_last_copy's_wavenumbers_cm-1": "32 45 190", "structure_Å": "Br -0.99 4.94 2.35; Br 6.75 1.05 2.36; Br 4.43 5.60 2.34"}}, {"copies": 4, "per_nm²": 3.7, "each_further_copy_eV": {"rev-vdW-DF2": -2.16, "r²SCAN+rVV10": -2.28, "optB88-vdW": -2.24, "RPBE": -1.81, "range": "0.47 eV, 22% of their mean size (0.12 eV without RPBE)", "signs": "agree"}, "mean_of_all_copies_eV": {"rev-vdW-DF2": -2.21, "r²SCAN+rVV10": -2.35, "optB88-vdW": -2.28, "RPBE": -1.89}, "in_rev-vdW-DF2": {"copies_by_their_bonds": {"Br to 1 Hf": 4}, "bonds_to_the_slab_Å": {"Br–Hf": "2.51"}, "to_the_nearest_other_copy_Å": "5.23", "mean_bader_charge_e": -0.53, "work_function_eV": 5.79, "largest_move_of_a_slab_atom_Å": 0.29, "the_last_copy's_wavenumbers_cm-1": "30 45 192", "structure_Å": "Br 1.41 0.28 2.35; Br 6.77 1.00 2.34; Br -0.97 4.94 2.35; Br 4.39 5.65 2.34"}}, {"copies": 6, "per_nm²": 5.6, "each_further_copy_eV": {"rev-vdW-DF2": -1.84, "r²SCAN+rVV10": -1.94, "optB88-vdW": -1.83, "RPBE": -1.11, "range": "0.83 eV, 49% of their mean size (0.11 eV without RPBE)", "signs": "agree"}, "mean_of_all_copies_eV": {"rev-vdW-DF2": -2.09, "r²SCAN+rVV10": -2.21, "optB88-vdW": -2.13, "RPBE": -1.63}, "in_rev-vdW-DF2": {"copies_by_their_bonds": {"Br to 1 Hf": 3, "Br to 2 Hf": 2, "Br to 2 Hf and 1 Si": 1}, "bonds_to_the_slab_Å": {"Br–Hf": "2.51 to 2.90", "Br–Si": "2.52"}, "to_the_nearest_other_copy_Å": "3.50 to 4.25", "mean_bader_charge_e": -0.53, "work_function_eV": 5.61, "largest_move_of_a_slab_atom_Å": 0.29, "the_last_copy_is_bonded": "Br to 2 Hf", "the_last_copy's_wavenumbers_cm-1": "77 91 145", "structure_Å": "Br 4.17 6.16 2.35; Br 5.60 -0.37 1.74; Br -0.89 4.90 2.34; Br 1.47 0.23 2.35; Br 9.01 0.86 1.57; Br 6.65 3.44 1.69"}}, {"copies": 7, "per_nm²": 6.5, "each_further_copy_eV": {"rev-vdW-DF2": -1.62, "r²SCAN+rVV10": -1.7, "optB88-vdW": -1.61, "RPBE": -0.85, "range": "0.85 eV, 59% of their mean size (0.09 eV without RPBE)", "signs": "agree"}, "mean_of_all_copies_eV": {"rev-vdW-DF2": -2.02, "r²SCAN+rVV10": -2.14, "optB88-vdW": -2.06, "RPBE": -1.52}, "in_rev-vdW-DF2": {"copies_by_their_bonds": {"Br to 2 Hf": 4, "Br to 1 Hf": 2, "Br to 2 Hf and 1 Si": 1}, "bonds_to_the_slab_Å": {"Br–Hf": "2.51 to 3.05", "Br–Si": "2.55"}, "to_the_nearest_other_copy_Å": "3.42 to 3.81", "mean_bader_charge_e": -0.53, "work_function_eV": 5.48, "largest_move_of_a_slab_atom_Å": 0.33, "the_last_copy_is_bonded": "Br to 2 Hf and 1 Si", "the_last_copy's_wavenumbers_cm-1": "74 100 148", "structure_Å": "Br 1.53 0.05 2.34; Br -2.32 5.35 1.83; Br 4.17 6.16 2.34; Br 0.97 3.75 1.67; Br 6.46 3.25 1.73; Br 0.78 8.96 1.73; Br 9.02 0.77 1.59"}}, {"copies": 8, "per_nm²": 7.5, "each_further_copy_eV": {"rev-vdW-DF2": -0.94, "r²SCAN+rVV10": -1.04, "optB88-vdW": -0.95, "RPBE": -0.3, "range": "0.74 eV, 92% of their mean size (0.10 eV without RPBE)", "signs": "agree"}, "mean_of_all_copies_eV": {"rev-vdW-DF2": -1.89, "r²SCAN+rVV10": -2.0, "optB88-vdW": -1.92, "RPBE": -1.37}, "in_rev-vdW-DF2": {"copies_by_their_bonds": {"Br to 1 Hf": 3, "Br to 2 Hf and 1 Si": 3, "Br to 2 Hf": 2}, "bonds_to_the_slab_Å": {"Br–Hf": "2.53 to 3.13", "Br–Si": "2.43 to 2.88"}, "to_the_nearest_other_copy_Å": "3.27 to 3.77", "mean_bader_charge_e": -0.53, "work_function_eV": 5.53, "largest_move_of_a_slab_atom_Å": 0.43, "the_last_copy_is_bonded": "Br to 1 Hf", "the_last_copy's_wavenumbers_cm-1": "47 56 184", "structure_Å": "Br 3.64 5.42 2.36; Br 2.69 2.19 1.51; Br 3.43 8.87 1.65; Br 6.29 2.19 2.33; Br 11.37 0.33 1.83; Br 6.98 5.61 1.60; Br -1.42 8.12 1.68; Br -0.61 4.49 2.32"}}, {"copies": 9, "per_nm²": 8.4, "each_further_copy_eV": {"rev-vdW-DF2": -0.71, "r²SCAN+rVV10": -0.76, "optB88-vdW": -0.7, "RPBE": -0.02, "range": "0.74 eV, 135% of their mean size (0.06 eV without RPBE)", "signs": "too near zero to tell"}, "mean_of_all_copies_eV": {"rev-vdW-DF2": -1.76, "r²SCAN+rVV10": -1.86, "optB88-vdW": -1.78, "RPBE": -1.22}, "in_rev-vdW-DF2": {"copies_by_their_bonds": {"Br to 1 Hf": 4, "Br to 2 Hf and 1 Si": 4, "Br to 2 Hf": 1}, "bonds_to_the_slab_Å": {"Br–Hf": "2.58 to 2.96", "Br–Si": "2.42 to 2.84"}, "to_the_nearest_other_copy_Å": "3.18 to 3.42", "mean_bader_charge_e": -0.52, "work_function_eV": 5.63, "largest_move_of_a_slab_atom_Å": 0.42, "the_last_copy_is_bonded": "Br to 1 Hf", "the_last_copy's_wavenumbers_cm-1": "50 84 169", "structure_Å": "Br 3.69 5.45 2.41; Br 0.42 6.90 1.53; Br 2.65 2.28 1.57; Br 3.38 8.85 1.64; Br 6.28 2.18 2.32; Br 11.12 0.67 1.72; Br 6.89 5.50 1.55; Br -2.40 8.25 2.28; Br -1.15 4.06 2.32"}}, {"copies": 10, "per_nm²": 9.4, "each_further_copy_eV": {"rev-vdW-DF2": -0.09, "r²SCAN+rVV10": -0.15, "optB88-vdW": -0.04, "RPBE": 0.69, "range": "0.84 eV, 346% of their mean size (0.11 eV without RPBE)", "signs": "differ, but only by RPBE's"}, "mean_of_all_copies_eV": {"rev-vdW-DF2": -1.59, "r²SCAN+rVV10": -1.69, "optB88-vdW": -1.61, "RPBE": -1.03}, "in_rev-vdW-DF2": {"copies_by_their_bonds": {"Br to 1 Hf": 3, "Br to 1 Hf and 1 Si": 2, "Br to 2 Hf and 1 Si": 2, "Br to 2 Hf": 2, "Br to 3 Hf and 1 Si": 1}, "bonds_to_the_slab_Å": {"Br–Hf": "2.57 to 3.27", "Br–Si": "2.41 to 2.75"}, "to_the_nearest_other_copy_Å": "3.12 to 3.29", "mean_bader_charge_e": -0.52, "work_function_eV": 5.44, "largest_move_of_a_slab_atom_Å": 0.49, "the_last_copy_is_bonded": "Br to 1 Hf", "the_last_copy's_wavenumbers_cm-1": "65 117 169", "structure_Å": "Br 3.71 5.33 2.43; Br 5.14 1.14 2.06; Br 0.40 7.01 1.47; Br 2.14 2.49 1.65; Br 3.38 8.62 1.54; Br 7.97 2.49 2.07; Br 10.97 0.62 1.70; Br 6.87 5.64 1.56; Br -2.47 8.32 2.34; Br -0.76 4.21 2.39"}}, {"copies": 12, "per_nm²": 11.2, "each_further_copy_eV": {"rev-vdW-DF2": 0.56, "r²SCAN+rVV10": 0.6, "optB88-vdW": 0.56, "RPBE": 1.24, "range": "0.68 eV, 92% of their mean size (0.04 eV without RPBE)", "signs": "agree"}, "mean_of_all_copies_eV": {"rev-vdW-DF2": -1.23, "r²SCAN+rVV10": -1.31, "optB88-vdW": -1.25, "RPBE": -0.65}, "in_rev-vdW-DF2": {"copies_by_their_bonds": {"Br to 1 Hf": 4, "Br to 1 Si": 4, "Br to 2 Hf and 1 Si": 4}, "bonds_to_the_slab_Å": {"Br–Hf": "2.52 to 2.81", "Br–Si": "2.41 to 2.90"}, "to_the_nearest_other_copy_Å": "3.07 to 3.15", "mean_bader_charge_e": -0.45, "work_function_eV": 5.73, "largest_move_of_a_slab_atom_Å": 0.43, "the_last_copy_is_bonded": "Br to 2 Hf and 1 Si", "the_last_copy's_wavenumbers_cm-1": "118 141 190", "structure_Å": "Br 4.29 4.98 2.04; Br 9.57 2.05 2.64; Br 6.67 0.32 2.04; Br 7.19 6.71 2.64; Br -1.58 5.23 2.05; Br 3.90 1.91 2.65; Br 4.53 8.15 1.48; Br 1.14 3.58 1.49; Br 0.80 0.57 2.05; Br 1.52 6.57 2.64; Br -1.25 8.23 1.49; Br 6.92 3.49 1.48"}}], "denser_layers": "With 13 copies PET-MAD's relaxations left no such layer: one of the slab's atoms left its site (20 starts); two copies came within bonding distance (10 starts); a copy rose out of contact with the slab (2 starts). DFT didn't try that count. So the last row is where the search ended, and a real layer may saturate before or after it.", "lower_structures": ["In rev-vdW-DF2, with 12 in the cell, a start in which two copies came within bonding distance ended 2.82 eV a cell lower, so that layer is at best metastable."], "whether_the_methods_agree_on_further_copies": {"margin_eV": 0.05, "on_each_member's_sign": {"agree": 8, "disagree": 1, "too_close_to_tell": 1}, "on_each_pair's_order": {"agree": 43, "disagree": 0, "too_close_to_tell": 2}}, "run_times": ["a search for a fragment's layers with the learned potential PET-MAD (62 atoms): 1,554 s on 16 vCPUs (AMD EPYC).", "anneals by molecular dynamics, and relaxations with a learned potential, and not DFT, 10 runs (49 to 60 atoms): 42 to 92 s each on one shared H100.", "relaxations with a learned potential, and not DFT, 10 runs (49 to 60 atoms): 1 to 2 s each on one shared H100.", "rev-vdW-DF2 relaxation of a slab in our DFT code, 40 runs (48 to 60 atoms): 34 to 620 s each on 16 vCPUs (AMD EPYC, Intel Xeon).", "rev-vdW-DF2 single point on a slab in our DFT code, with a search for lower electronic states, 12 runs (48 to 60 atoms): 25 to 1,203 s each on 16 vCPUs (AMD EPYC, Intel Xeon).", "r²SCAN+rVV10 single point on a slab in our DFT code, with a search for lower electronic states, 11 runs (48 to 60 atoms): 82 to 272 s each on 16 vCPUs (AMD EPYC, Intel Xeon).", "optB88-vdW single point on a slab in our DFT code, with a search for lower electronic states, 11 runs (48 to 60 atoms): 29 to 124 s each on 16 vCPUs (AMD EPYC, Intel Xeon).", "RPBE single point on a slab in our DFT code, with a search for lower electronic states, 11 runs (48 to 60 atoms): 19 to 82 s each on 16 vCPUs (AMD EPYC, Intel Xeon).", "rev-vdW-DF2 force constants of an adsorbate by finite differences in our DFT code, 10 runs (49 to 60 atoms): 55 to 194 s each on 16 vCPUs (AMD EPYC, Intel Xeon)."]}